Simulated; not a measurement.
{"series": "Adatoms on Co(0001) with a quarter monolayer of N", "what_changes": "the adatom", "about": "These values are gathered from the members' own records, and the series may have further members that aren't given here. A pair of members is compared in the methods that have both. The methods disagree on it if two put it in opposite orders, each by more than any stated margin, and it's otherwise too close to tell if one is within that margin. Signs are counted likewise. A percentage is null where the mean size is within the margin. Agreement between methods doesn't show that they're right.", "quantities": [{"quantity": "barrier for hopping, in the easiest direction, in eV", "methods_and_checks": ["Plane-wave PAW in the DFT code. Sites and paths were searched on a learned potential that was corrected to each member's first method, and were converged in every semilocal one, while any hybrid's values are single points. A barrier for hopping is the highest saddle on the lowest route that was found from the adatom's lowest site to a copy of it, less that site's energy. On flat faces, mostly of metals, r²SCAN+rVV10's barriers have a median error of 26% against 87 measurements, which misses our mark of 20%. No strained, capped, alloyed or partly covered metal was among them."], "members": [{"member": "Co", "RPBE": 0.664, "r²SCAN+rVV10": 0.985}, {"member": "Cu", "RPBE": 0.117, "r²SCAN+rVV10": 0.165}, {"member": "Ru", "RPBE": 0.638, "r²SCAN+rVV10": 1.003}], "agreement": {"margin": 0.02, "r²SCAN+rVV10 against RPBE": {"on_each_member's_sign": {"agree": 3, "disagree": 0}, "on_each_pair's_order": {"agree": 2, "disagree": 0, "too_close_to_tell": 1}, "mean_difference": 0.245, "mean_absolute_difference_as_percent_of_the_mean_size": 51.7, "mean_absolute_difference_in_changes_between_members_as_percent_of_their_mean_size": 58.0}}}, {"quantity": "adsorption energy, in eV", "methods_and_checks": ["Plane-wave PAW in the DFT code. Sites and paths were searched on a learned potential that was corrected to each member's first method, and were converged in every semilocal one, while any hybrid's values are single points. An adsorption energy is from the clean slab and the free atom, and is negative where the atom binds. Against 26 measured adsorption energies of metal atoms, nearly all on metals, r²SCAN+rVV10's median error is 26% (0.53 eV; always guessing the measured median gives 15%), and it binds too strongly in 21. That misses our mark of 10%."], "members": [{"member": "Co", "RPBE": -3.63, "r²SCAN+rVV10": -4.609}, {"member": "Cu", "RPBE": -2.254, "r²SCAN+rVV10": -3.254}, {"member": "Mo", "note": "Its own record lists a doubt, and the adatom is only metastable on the surface. A rearranged structure has an adsorption energy of -5.24 eV in RPBE.", "RPBE": -4.891, "r²SCAN+rVV10": -5.81}, {"member": "Ru", "RPBE": -4.628, "r²SCAN+rVV10": -5.679}], "agreement": {"margin": 0.02, "r²SCAN+rVV10 against RPBE": {"on_each_member's_sign": {"agree": 4, "disagree": 0}, "on_each_pair's_order": {"agree": 6, "disagree": 0}, "mean_difference": -0.987, "mean_absolute_difference_as_percent_of_the_mean_size": 25.6, "mean_absolute_difference_in_changes_between_members_as_percent_of_their_mean_size": 4.7}}}]}